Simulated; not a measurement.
{"formula": "Ca6Al2NF", "space_group": "Fm-3m", "property": "electric field gradients and quadrupole couplings", "method": {"name": "r²SCAN", "program": "dft", "known_error": "In our tests on 74 crystals, none a known magnet or with a U, 83 quadrupole couplings lay typically 10% from the measured ones, but small ones can be far off, and in four salts with nearly degenerate d orbitals Fe's Mössbauer splittings were mostly 1.6 to 3 times too large."}, "notes": ["The gradients are for atoms at rest. Vzz is the tensor's principal value of largest size. A coupling is the size of eQVzz/h, for the isotope's tabulated quadrupole moment Q (Stone, IAEA, INDC(NDS)-0833, 2021).", "The gradients are those of the magnetic state, whose order, uneven filling of the orbitals or slight distortion can give a site a gradient or an asymmetry that the structure's symmetry forbids. Where it makes a site's atoms differ, the largest is given. An NQR line leaves out the hyperfine field of that order, which would split it.", "The remaining notes are on the crystal's structure and ground state.", "r²SCAN can give a metal moments that are too large, or that the real one lacks, and can choose the wrong order."], "caution": "The crystal's structure or ground state is in some doubt; see the notes after the results.", "structure": {"cell": {"a": 9.806}, "sites": [["Ca", "24e", 0.2409, 0, 0], ["Al", "8c", 0.25, 0.25, 0.25], ["N", "4a", 0, 0, 0], ["F", "4b", 0.5, 0.5, 0.5]], "relaxed_in": "r²SCAN", "starting_structure": "a calculated one from the Alexandria database"}, "values": {"sites": {"Ca": {"Vzz_1e21_V_per_m2": -2.42, "asymmetry": 0.0, "Vzz_axis": "along ⟨100⟩ (along its bonds to F and N)", "isotope": "43Ca", "quadrupole_coupling_size_MHz": 2.39, "highest_NQR_line_MHz": 0.511}, "Al": {"Vzz_1e21_V_per_m2": 0.0}, "N": {"Vzz_1e21_V_per_m2": 0.0}, "F": {"Vzz_1e21_V_per_m2": 0.0}}}, "ground_state": {"method": "r²SCAN", "program": "dft", "energy_above_hull_meV_per_atom": 1, "magnetic_order": "ferromagnetic", "kind_of_order_is_decided_in_this_method": false}, "notes_on_the_results": {"notes": ["Among the atoms of Ca, Vzz lies along 3 different directions.", "The remaining notes are on the crystal's structure and ground state.", "The magnetic order is undecided, since a rougher run with opposed spins, which are slight within the atomic spheres, ended near or below parallel spins and wasn't followed up."]}, "run_times": {"this_property": ["r²SCAN single point with electric field gradients, 2 runs (10 atoms, spin-polarised): 15 s (9×9×9 k-mesh) and 29 s (12×12×12 k-mesh) on 16 vCPUs (AMD EPYC)."]}}